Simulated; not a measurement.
{"material": "LuB2C2", "space_group": "P4/mbm (127)", "method": "Plane-wave PAW DFT in our DFT code, on a perfect, fully ordered crystal, which may really be disordered, or stable only at another pressure or temperature. The main method, r²SCAN, relaxed it at 0 K within its space group, and searched its primitive cell for a lower electronic or magnetic state. Its Fermi surface is in r²SCAN, PBEsol, LAK (the meta-GGA of Lebeda, Aschebrock and Kümmel), HSE06 and r²SCAN with spin–orbit coupling, all from that structure and any moments, with no further search. Spin–orbit coupling is left out unless it's named. The interpolated bands were cut into sheets at a row of energies, for a thermal mean at 295 K, and Chambers's formula was summed over the electrons' semiclassical orbits on them, without magnetic breakdown. Except in any section on phonons, the scattering isn't calculated. Every state is assumed to have either the same mean free path λ or the same relaxation time, whose size then cancels from the weak-field Hall coefficient. In r²SCAN with spin–orbit coupling the sheets are the program's coarser ones, since the run with the usual ones failed. The Hall tensors for assumed scattering in r²SCAN with spin–orbit coupling, at 295 K, and any bands' parts of them, come instead from further runs, in which our own code summed the weak-field limit of Chambers's formula over the sheets' triangles, with no orbits. Those sheets were cut at the usual accuracy, though in r²SCAN with spin–orbit coupling without the program's optional refinement.", "definitions": "The Hall tensor R is that of E = (R B) × J, and is negative for electrons. Its mean is a third of its trace. The Hall density is 1/|eR|, from that mean, and counts the carriers only for a single round pocket. ρλ is the resistivity times an equal path, and its mean is that of the mean conductivity. The Hall mobility is the size of the mean R over the mean resistivity, so in an anisotropic metal it mixes directions. It's left out where the anisotropy is extreme, or puts it above the mobility for every choice of axes. The ballistic conductance is per area of the named plane. x lies along a, y in the plane of a and b, and z at right angles to both.", "tests": "Our tests, as shares of a Hall tensor's largest component (or of 0.5e-10 m³/C, if that is more), for assumed scattering: in the main method, finer meshes and sheets moved about 4,000 metals' tensors at 0 K by a median 0.3%, about one in 100 by over 10%, and the worst by 56%. Our own sum over the triangles stands in for the orbits where the usual sheets failed, where ρλ differs over tenfold between directions, or where the tensors at 0 and 295 K lie very far apart. In PBEsol, VASP with BoltzTraP2 repeated 131 cells of up to 8 atoms within a median 2.5% for equal paths and 5% for equal times, though a tenth were over about 20% off, and the worst 73%. The finer settings moved the mean transverse magnetoresistance at 100 T nm by a median 0.3% of itself and up to 20%, where it's over 0.001%. HSE06's k-mesh is twice as coarse as the others', and neither it nor the phonons' meshes were tested.", "lab_check": "Our Hall coefficients missed their lab check, which was fixed beforehand for equal paths. In 15 nonmagnetic compounds at room temperature, two of them silicides and none an aluminide, the main method's differed from the measured ones by a median 59%, with one sign wrong, and 5 of 14 elements' signs were wrong too. For equal times the compounds' differed by 57%, with no sign wrong. With the phonons' own scattering they differed by 39%, with no sign wrong, in the 14 that gave a value. Most of the measurements are of films or were read off figures, and three doubtful ones were left out. Other studies of three of our worst misses, which we looked for only afterwards, differ from those used by up to tenfold and lie nearer to ours, so these figures may overstate our errors up to twofold.", "series": ["Crystals in P4/mbm with 4 B, 4 C and 2 X in the primitive cell: Hall coefficients"], "with_the_phonons'_scattering": "Its phonons weren't calculated, so its stability is unchecked too.", "Hall_coefficient_at_295_K_for_assumed_scattering_1e-10_m3_C": {"r²SCAN": {"equal_mean_free_paths": {"field along a": -3.35, "field along c": -1.51, "mean": -2.73}, "equal_relaxation_times": {"field along a": -2.39, "field along c": -2.84, "mean": -2.54}}, "PBEsol": {"equal_mean_free_paths": {"field along a": -3.18, "field along c": -1.52, "mean": -2.63}, "equal_relaxation_times": {"field along a": -2.4, "field along c": -2.83, "mean": -2.54}}, "LAK": {"equal_mean_free_paths": {"field along a": -3.28, "field along c": -1.49, "mean": -2.68}, "equal_relaxation_times": {"field along a": -2.34, "field along c": -2.85, "mean": -2.51}}, "HSE06": {"equal_mean_free_paths": {"field along a": -3.02, "field along c": -1.4, "mean": -2.48}, "equal_relaxation_times": {"field along a": -2.29, "field along c": -2.84, "mean": -2.47}}, "r²SCAN with spin–orbit coupling": {"equal_mean_free_paths": {"field along a": -3.32, "field along c": -1.51, "mean": -2.72}, "equal_relaxation_times": {"field along a": -2.34, "field along c": -2.87, "mean": -2.52}}}, "its_mean_for_equal_paths": {"sign": "All 5 methods with a value have it negative, though they share that assumption.", "range_across_methods_1e-10_m3_C": 0.25, "as_percent_of_their_mean_size": 9.4}, "from_that_mean": {"r²SCAN": {"sign": "as of electrons", "Hall_density_1e22_per_cm3": 2.28, "Hall_density_per_atom": 0.221, "Hall_mobility_for_each_nm_of_path_cm2_V_s": 1.8}, "PBEsol": {"sign": "as of electrons", "Hall_density_1e22_per_cm3": 2.38, "Hall_density_per_atom": 0.23, "Hall_mobility_for_each_nm_of_path_cm2_V_s": 1.75}, "LAK": {"sign": "as of electrons", "Hall_density_1e22_per_cm3": 2.33, "Hall_density_per_atom": 0.225, "Hall_mobility_for_each_nm_of_path_cm2_V_s": 1.77}, "HSE06": {"sign": "as of electrons", "Hall_density_1e22_per_cm3": 2.52, "Hall_density_per_atom": 0.244, "Hall_mobility_for_each_nm_of_path_cm2_V_s": 1.66}, "r²SCAN with spin–orbit coupling": {"sign": "as of electrons", "Hall_density_1e22_per_cm3": 2.3, "Hall_density_per_atom": 0.222, "Hall_mobility_for_each_nm_of_path_cm2_V_s": 1.77}}, "by_band_in_r²SCAN_for_equal_paths": {"about": "The bands near the Fermi level, upwards in energy, but for those with next to no part. Two that a screw axis sticks together on a face of the zone count as one.", "bands": [{"percent_of_the_conductivity": 100.0, "part_of_the_mean_Hall_coefficient_1e-10_m3_C": -2.73}]}, "magnetoresistance": {"about": "The rise of the resistivity in a field, in % and to no finer than 0.001, for equal paths. It depends only on the field times the path. A mean is over fields and currents along x, y and z. These values have no lab check.", "transverse_mean": {"r²SCAN": {"100 T nm": 0.92, "1000 T nm": 20.0}, "PBEsol": {"100 T nm": 0.83, "1000 T nm": 20.0}, "LAK": {"100 T nm": 0.86, "1000 T nm": 20.0}, "HSE06": {"100 T nm": 0.71, "1000 T nm": 19.0}, "r²SCAN with spin–orbit coupling": {"100 T nm": 2.2, "1000 T nm": 39.0}}, "longitudinal_mean": {"r²SCAN": {"100 T nm": 0.3, "1000 T nm": 9.3}, "PBEsol": {"100 T nm": 0.27, "1000 T nm": 8.9}, "LAK": {"100 T nm": 0.29, "1000 T nm": 9.2}, "HSE06": {"100 T nm": 0.25, "1000 T nm": 8.5}, "r²SCAN with spin–orbit coupling": {"100 T nm": 0.29, "1000 T nm": 6.2}}, "in_r²SCAN_at_100_T_nm": {"field along x": {"current along x": 0.32, "current along y": 0.33, "current along z": 2.2}, "field along y": {"current along x": 0.33, "current along y": 0.32, "current along z": 2.2}, "field along z": {"current along x": 0.21, "current along y": 0.21, "current along z": 0.25}}}, "Fermi_surface": {"r²SCAN": {"rho_lambda_1e-16_ohm_m2": {"along a": 15.7, "along c": 14.3, "mean": 15.2}, "mean_speed_1e5_m_s": 8.79, "ballistic_conductance_1e15_S_m2": {"(001)": 0.537, "(100)": 0.488, "(110)": 0.492, "(101)": 0.495, "(111)": 0.494}}, "PBEsol": {"rho_lambda_1e-16_ohm_m2": {"along a": 15.7, "along c": 13.7, "mean": 15.0}, "mean_speed_1e5_m_s": 8.49, "ballistic_conductance_1e15_S_m2": {"(001)": 0.554, "(100)": 0.491, "(110)": 0.494, "(101)": 0.509, "(111)": 0.506}}, "LAK": {"rho_lambda_1e-16_ohm_m2": {"along a": 15.6, "along c": 14.4, "mean": 15.2}, "mean_speed_1e5_m_s": 8.84, "ballistic_conductance_1e15_S_m2": {"(001)": 0.536, "(100)": 0.492, "(110)": 0.494, "(101)": 0.495, "(111)": 0.495}}, "HSE06": {"rho_lambda_1e-16_ohm_m2": {"along a": 15.7, "along c": 13.6, "mean": 14.9}, "mean_speed_1e5_m_s": 9.85, "ballistic_conductance_1e15_S_m2": {"(001)": 0.555, "(100)": 0.49, "(110)": 0.494, "(101)": 0.511, "(111)": 0.507}}, "r²SCAN with spin–orbit coupling": {"rho_lambda_1e-16_ohm_m2": {"along a": 15.8, "along c": 14.4, "mean": 15.3}, "mean_speed_1e5_m_s": 8.71, "ballistic_conductance_1e15_S_m2": {"(001)": 0.533, "(100)": 0.484, "(110)": 0.49, "(101)": 0.492, "(111)": 0.49}}}, "at_0_K": {"Hall_coefficient_1e-10_m3_C": {"r²SCAN": {"equal_mean_free_paths": {"field along a": -3.3, "field along c": -1.54, "mean": -2.71}, "equal_relaxation_times": {"field along a": -2.4, "field along c": -2.85, "mean": -2.55}}}, "largest_change_of_a_component_with_finer_meshes_and_sheets_in_r²SCAN": {"equal_mean_free_paths": {"1e-10_m3_C": 0.006, "percent_of_the_largest_component": 0.2}, "equal_relaxation_times": {"1e-10_m3_C": 0.003, "percent_of_the_largest_component": 0.1}}}, "copper_calculated_likewise": {"Hall_coefficient_at_295_K_1e-10_m3_C": {"with_the_phonons'_scattering": {"r²SCAN": -0.399, "PBEsol": -0.389, "RPBE": -0.477}, "equal_mean_free_paths": {"r²SCAN": -0.357, "PBEsol": -0.358, "LAK": -0.35, "HSE06": -0.375}, "equal_relaxation_times": {"r²SCAN": -0.452, "PBEsol": -0.453, "LAK": -0.444, "HSE06": -0.472}}, "transverse_magnetoresistance_at_100_T_nm_percent": {"r²SCAN": 0.027, "PBEsol": 0.027, "LAK": 0.027, "HSE06": 0.028}}, "structure_in_r²SCAN": {"conventional_cell": {"lengths_A": [5.3025, 5.3025, 3.441], "angles_deg": [90.0, 90.0, 90.0]}, "primitive_vectors_A": [[5.3025, 0.0, 0.0], [0.0, 5.3025, 0.0], [0.0, 0.0, 3.441]], "fractional_sites": [["Lu", 0.0, 0.0, 0.0], ["Lu", 0.5, 0.5, 0.0], ["B", 0.1358, 0.6358, 0.5], ["B", 0.8642, 0.3642, 0.5], ["B", 0.3642, 0.1358, 0.5], ["B", 0.6358, 0.8642, 0.5], ["C", 0.3373, 0.8373, 0.5], ["C", 0.6627, 0.1627, 0.5], ["C", 0.1627, 0.3373, 0.5], ["C", 0.8373, 0.6627, 0.5]]}, "run_times": ["r²SCAN relaxation of the crystal, with a search for lower electronic states, in our DFT code (10 atoms): 33 s on 32 vCPUs (AMD EPYC).", "r²SCAN Fermi sheets at 295 K, with their orbits in a magnetic field, in our DFT code (10 atoms): 104 s on 16 vCPUs (Intel Xeon).", "r²SCAN Fermi sheets at 0 K, with their orbits in a magnetic field, in our DFT code, 2 runs (10 atoms): 29 to 32 s each on 16 vCPUs (AMD EPYC, AMD EPYC 9755).", "PBEsol Fermi sheets at 295 K, with their orbits in a magnetic field, in our DFT code (10 atoms): 101 s on 16 vCPUs (AMD EPYC).", "LAK Fermi sheets at 295 K, with their orbits in a magnetic field, in our DFT code (10 atoms): 69 s on 16 vCPUs (AMD EPYC).", "HSE06 Fermi sheets at 295 K, with their orbits in a magnetic field, in our DFT code (10 atoms): 94 s on 16 vCPUs (AMD EPYC 9R45).", "r²SCAN with spin–orbit coupling Fermi sheets at 295 K, with their orbits in a magnetic field, in our DFT code, in which at least one calculation stopped for want of memory: 103 s on 16 vCPUs (AMD EPYC 9R45).", "r²SCAN with spin–orbit coupling Fermi sheets at 295 K, with their orbits in a magnetic field, in our DFT code (10 atoms): 58 s on 16 vCPUs (Intel Xeon).", "r²SCAN with spin–orbit coupling Fermi sheets at 295 K, for the sum over their triangles, in our DFT code (10 atoms): 102 s on 16 vCPUs (Intel Xeon)."]}